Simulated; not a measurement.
{"formula": "PdAu14In", "space_group": "Amm2", "property": "plasma frequency and Fermi velocity", "method": {"name": "r²SCAN", "program": "The DFT code and BoltzTraP2 26.3.1", "known_error": "In our tests on 28 metals, its plasma frequencies missed the measured ones by 13% in the median and were mostly too high, most of all in the magnets Fe and FeSn, at 1.7 and 2.6 times the measured."}, "notes": ["The sums over the Fermi surface are at 300 K, without spin–orbit coupling. The plasma frequency is Drude's, unscreened. All electrons are taken to have one mean free path λ, which isn't calculated. Correlations that make electrons heavier are left out."], "caution": "Some of these results are doubtful; see the notes after them.", "values": {"plasma_frequency_eV": 6.0, "rms_fermi_velocity_1e5_m_per_s": 9.12, "resistivity_times_mean_free_path_1e-16_ohm_m2": 13.6, "lowest_plasma_frequency_eV": 5.74, "highest_plasma_frequency_eV": 6.27, "resistivity_times_mean_free_path_along_best_axis_1e-16_ohm_m2": 12.7, "resistivity_times_mean_free_path_along_worst_axis_1e-16_ohm_m2": 15.1}, "structure": {"cell": {"a": 9.652, "b": 5.759, "c": 10.101}, "sites": [["Pd", "2a", 0, 0, 0], ["Au", "2b", 0.5, 0, 0.1668], ["Au", "2b", 0.5, 0, 0.6666], ["Au", "4c", 0.2485, 0, 0.8336], ["Au", "4c", 0.2507, 0, 0.3326], ["Au", "4d", 0, 0.2489, 0.2499], ["Au", "4e", 0.5, 0.2498, 0.4172], ["Au", "8f", 0.2485, 0.2488, 0.0824], ["In", "2a", 0, 0, 0.4999]], "relaxed_in": "r²SCAN", "starting_structure": "a calculated one from the Alexandria database"}, "ground_state": {"method": "r²SCAN", "program": "dft", "energy_above_hull_meV_per_atom": 10, "magnetic_order": "none"}, "notes_on_the_results": {"notes": ["The plasma frequency is 6.27 eV along b, 5.98 along c and 5.74 along a, with a root mean square of 6.00. On their own k-mesh, these sums have 0.29 states per eV and atom at the Fermi level.", "The resistivity times λ is 12.7 × 10⁻¹⁶ Ω m² along c, 13.1 along b and 15.1 along a, with a harmonic mean of 13.6.", "A check of the slopes at some points suggests that the interpolation makes the plasma frequency about 3% too low."]}, "run_times": {"this_property": ["r²SCAN single point with band energies, 53 runs (16 atoms, 180 k-points): from 22 s (bands at 60 k-points) to 4.8 min (bands at 602 k-points) on 16 vCPUs (Intel Xeon), summing to 2.3 h.", "BoltzTraP2, band interpolation and Boltzmann transport, 5 runs (16 atoms): from 10 s (7 bands, 60 irreducible k-points) to 46 s (8 bands, 2,349 irreducible k-points) on 4 vCPUs (Intel Xeon), summing to 2.0 min.", "BoltzTraP2, band interpolation and Boltzmann transport, 2 runs (16 atoms, 8 bands): 2.3 min (6,118 irreducible k-points) and 22 min (16,840 irreducible k-points) on 32 vCPUs (Intel Xeon).", "Together these used 49 vCPU-hours."]}}